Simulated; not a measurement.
{"formula": "Pd2Cu5Ag2", "space_group": "C2/m", "property": "electric field gradients and quadrupole couplings", "method": {"name": "r²SCAN", "program": "our DFT code", "known_error": "In our tests on 74 crystals, 83 quadrupole couplings of various elements lay typically 10% from the measured ones, and within 25% four times in five, though small ones can be far off."}, "notes": ["The gradients are for atoms at rest. Vzz is the tensor's principal value of largest size. A coupling is the size of eQVzz/h, for the isotope's tabulated quadrupole moment Q (Stone, IAEA, INDC(NDS)-0833, 2021). A site's number counts its element's sites in the structure's order.", "The gradient at Pd is what is left of large parts that cancel. In our repeats of gradients over 0.3 × 10²¹ V/m² that passed our other checks, our DFT code's and VASP's sizes differed by over a quarter at 3 of 36 sites of Pd and 12 of 55 of Pt."], "caution": "Some of these results are doubtful; see the notes after them.", "values": {"sites": {"Pd": {"Vzz_1e21_V_per_m2": -0.61, "asymmetry": 0.33, "isotope": "105Pd", "quadrupole_coupling_size_MHz": 9.73, "highest_NQR_line_MHz": 2.86}, "Cu1": {"Vzz_1e21_V_per_m2": 2.25, "asymmetry": 0.01, "Vzz_axis": "at 49° to its shortest bond (to Cu)", "isotope": "63Cu", "quadrupole_coupling_size_MHz": 12.0, "highest_NQR_line_MHz": 5.99}, "Cu2": {"Vzz_1e21_V_per_m2": 1.58, "asymmetry": 0.14, "Vzz_axis": "at 58° to its shortest bond (to Cu)", "isotope": "63Cu", "quadrupole_coupling_size_MHz": 8.41, "highest_NQR_line_MHz": 4.22}, "Cu3": {"Vzz_1e21_V_per_m2": 1.38, "asymmetry": 0.37, "Vzz_axis": "along b", "isotope": "63Cu", "quadrupole_coupling_size_MHz": 7.34, "highest_NQR_line_MHz": 3.75}, "Ag": {"Vzz_1e21_V_per_m2": -1.35, "asymmetry": 0.83}}}, "structure": {"cell": {"a": 11.205, "b": 3.86, "c": 5.942, "beta": 108.6}, "sites": [["Pd", "4i", 0.4373, 0, 0.681], ["Cu", "2a", 0, 0, 0], ["Cu", "4i", 0.218, 0, 0.3154], ["Cu", "4i", 0.3344, 0, 0.0062], ["Ag", "4i", 0.1191, 0, 0.6741]], "relaxed_in": "r²SCAN", "starting_structure": "a calculated one from the Alexandria database"}, "ground_state": {"method": "r²SCAN", "program": "our DFT code", "energy_above_hull_meV_per_atom": 64, "magnetic_order": "none"}, "notes_on_the_results": {"notes": ["By Löwdin's projections, Cu1's d orbitals hold 9.81 electrons, and dxy + dx²−y² − (dxz + dyz)/2 − dz² is 0.00, with z along the axis of Vzz; Cu2's d orbitals hold 9.81 electrons, and dxy + dx²−y² − (dxz + dyz)/2 − dz² is 0.00, with z along the axis of Vzz; Cu3's d orbitals hold 9.81 electrons, and dxy + dx²−y² − (dxz + dyz)/2 − dz² is 0.00, with z along the axis of Vzz. These counts move charge from anions to cations, so they compare only between sites with like neighbours, and to about 0.03 electron. A positive imbalance makes Vzz more positive, but uneven p orbitals, which aren't counted, often outweigh it.", "At Pd and Ag, a coarser mesh of k-points may change the gradient by up to a quarter, or by 0.04 × 10²¹ V/m² where it is small.", "Where the asymmetry is near 1, Vzz's sign and axis say little."]}, "run_times": {"this_property": ["Our DFT code, r²SCAN single point with electric field gradients, 2 runs (9 atoms): 19 s (1,617 k-points) and 42 s (3,456 k-points) on 16 vCPUs (AMD EPYC).", "Our DFT code, r²SCAN single point (9 atoms, 784 k-points): 39 s on 16 vCPUs (Intel Xeon).", "Together these used 27 vCPU-minutes."]}}